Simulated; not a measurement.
{"formula": "Ba3Ti4O9", "space_group": "C2", "property": "magnetic ground state among collinear orders", "method": {"name": "r²SCAN+U (U = 1.4 eV on Ti)", "program": "dft", "known_error": "On oxides and halides with a U in our tests, it told rightly whether a magnet has a net moment or is an antiferromagnet in 158 of 184, missed measured ordered moments by 0.3 μB on average, and gave an order to 10 of 11 that really have none. Its competing phases and elements may have used one too. Put on one zero, their energies agreed within 0.13 meV per atom in nine of ten, but about one magnetic run in fifty ended in another state."}, "notes": ["The moments are spins alone, and a site's is that within a sphere whose radius is about 0.4 of its atom's shortest bond.", "A label such as Ti1 counts that element's sites, in the structure's order.", "A U can give moments to a compound with one d electron that really has none, as it does the metal SrVO₃, and VO₂, whose ions really pair.", "With a U, an order of the d orbitals can distort a crystal far more than it really does."], "caution": "Some of these results are doubtful; see the notes after them.", "structure": {"cell": {"a": 9.868, "b": 5.655, "c": 8.401, "beta": 112.56}, "sites": [["Ba", "2a", 0, 0, 0], ["Ba", "4c", 0.0742, 0.5043, 0.731], ["Ti", "4c", 0.1588, 0.0116, 0.4824], ["Ti", "4c", 0.2198, 0.5019, 0.1551], ["O", "2a", 0, 0.5063, 0], ["O", "4c", 0.0576, 0.0009, 0.6664], ["O", "4c", 0.1999, 0.7495, 0.3267], ["O", "4c", 0.2056, 0.2644, 0.3409], ["O", "4c", 0.2495, 0.7617, 0.9952]], "relaxed_in": "r²SCAN+U (U = 1.4 eV on Ti)", "starting_structure": "a calculated one from the Open Quantum Materials Database"}, "values": {"magnetic_order": "antiferromagnetic", "kind_of_order_is_decided_in_this_method": true, "net_moment_μB_per_formula_unit": 0.0, "site_moments_μB": {"Ti1": [0.65, -0.65], "Ti2": [0.65, -0.65]}, "list_of_orders": [{"order": "parallel spins", "energy_meV_per_magnetic_atom": 0}, {"order": "the ground state's order (spins opposed in none of the Ti1–Ti2 pairs at 2.80 Å, 1/3 of the Ti1–Ti1 pairs at 3.29 Å, none of the Ti2–Ti2 pairs at 4.05 Å, all at 4.10 Å, all of the Ti1–Ti2 pairs at 4.16 Å and none at 4.18 Å)", "energy_meV_per_magnetic_atom": 0.1}, {"order": "spins opposed in none of the Ti1–Ti2 pairs at 2.80 Å, 1/3 of the Ti1–Ti1 pairs at 3.29 Å, all of the Ti2–Ti2 pairs at 4.05 Å, none at 4.10 Å, all of the Ti1–Ti2 pairs at 4.16 Å and none at 4.18 Å", "energy_meV_per_magnetic_atom": 3.3}, {"order": "spins opposed in none of the Ti1–Ti2 pairs at 2.80 Å, all of the Ti1–Ti1 pairs at 3.29 Å, all of the Ti2–Ti2 pairs at 4.05 Å, all at 4.10 Å, all of the Ti1–Ti2 pairs at 4.16 Å and all at 4.18 Å", "energy_meV_per_magnetic_atom": 17.1}]}, "ground_state": {"method": "r²SCAN+U", "program": "dft", "energy_above_hull_meV_per_atom": 57}, "notes_on_the_results": {"notes": ["By their coarse meshes of k-points, the list's energies can be several meV off.", "The crystal's relaxation began in space group R-3m with 16 atoms in the primitive cell, and didn't keep that symmetry.", "The lowest calculated mixture of competing phases rests on the fitted energy of Ti, with which that metal's compounds are usually off by 0.1 eV for each of its atoms, and seldom by over 0.3. Alloys and other metal-rich compounds of Ti are left out in r²SCAN+U, and one of them might lower the mixture.", "Spins are parallel out to 2.81 Å, and opposed in all of the Ti1–Ti1 pairs at 3.26 Å and in none at 3.30 Å. The pairs that O bridges at over 140° are Ti–O–Ti at 4.04 Å (179°) and 4.18 Å (174°), all parallel; Ti–O–Ti at 4.11 Å (169 to 179°), 1/3 opposed; and Ti–O–Ti at 4.15 Å (174°), all opposed.", "This is the lowest state found from 20 collinear starts. The list's distances and energies, per Ti, are from rougher runs with fewer k-points, on the structure relaxed from parallel spins. With the two compared states relaxed and with the full k-points, this state lies 2.2 meV per Ti below parallel spins. The list leaves out further states, from +4.2 up.", "The electrons with a U may settle in several states, and this is the lowest that a search found in this cell. The orbitals with a U have less symmetry than the starting structure, and the atoms were free to follow. A run that starts from free atoms' orbitals, with high parallel spins, ends instead in a metal. That lies 7 meV per atom above the lowest state that a search of the orbitals finds, with both on a starting guess that a learned potential had relaxed and DFT hadn't."]}}